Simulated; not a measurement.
{"formula": "Pt2Ge", "space_group": "Pnma", "property": "optical response and colour of a metal", "method": {"name": "r²SCAN", "program": "dft", "known_error": "In our tests on 21 metals, its reflectance near 633 nm missed the measured one by 4 percentage points in the median, but by 19 to 28 in copper, TiN and AuAl₂, and in an earlier test by 38 in VN."}, "notes": ["The spectrum is that of independent particles, without local fields or spin–orbit coupling. The free electrons' damping isn't calculated, but taken as 0.1 eV. The transitions between bands are smeared by 0.1 eV, and their lifetimes, which would smooth peaks and dips, are left out.", "A reflectance is a flat surface's at normal incidence, and the colour is that of its mirror reflection in daylight. They and ε are means over polarisations. The film is free-standing and has that mean ε, and the sunlight is AM1.5G. The sphere is far smaller than the wavelength, and a value for a range is a mean over photon energy.", "The lowest plasmon is taken as the first energy at which ε₁ rises through zero with an ε₂ under 2, or under 5 if that zero is sharp. The strongest peak of energy loss can lie far higher. Over 8 eV ε₁ often grazes zero, so the plasmon can be many eV wide, and another zero could have counted. Its energy hasn't been tested against measurement."], "structure": {"cell": {"a": 6.64, "b": 3.531, "c": 8.007}, "sites": [["Pt", "4c", 0.0401, 0.25, 0.1458], ["Pt", "4c", 0.115, 0.25, 0.6038], ["Ge", "4c", 0.2466, 0.25, 0.8876]], "relaxed_in": "r²SCAN", "starting_structure": "a calculated one from the Alexandria database"}, "values": {"unscreened_plasma_energy_of_free_electrons_eV": 4.57, "least_unscreened_plasma_energy_over_polarisations_eV": 4.3, "polarisation_of_plasmon_and_onset": "along b", "lowest_plasmon_eV": 15.81, "interband_onset_eV": null, "reflectance_percent": {"450 nm": 52, "550 nm": 56, "633 nm": 56, "650 nm": 56}, "permittivity_at_633_nm": {"ε1": 4.1, "ε2": 26}, "interband_ε2": {"0.5 eV": 24, "0.75 eV": 13, "1 eV": 15, "1.25 eV": 22, "1.5 eV": 27, "2 eV": 26, "3 eV": 14, "5 eV": 10}, "colour_CIELAB": {"L*": 80, "a*": -1, "b*": 3, "C*": 4}, "sunlight_absorbed_by_an_opaque_piece_percent": 44, "daylight_through_a_10_nm_film_percent": 19, "width_of_hyperbolic_range_eV": 0.0, "absorption_of_a_small_sphere_in_water_um2_per_um3": {"400 to 700 nm": 14, "700 to 1350 nm": 4.8}, "mean_interband_ε2_from_800_to_2500_nm": 19}, "ground_state": {"method": "r²SCAN", "program": "dft", "energy_above_hull_meV_per_atom": 76, "magnetic_order": "none"}, "notes_on_the_results": {"notes": ["The free electrons' plasma energy is 4.57 eV (4.3 along a, 5.1 along b and 4.3 along c). The plasmon is given for light polarised along b, where the crystal conducts best. That polarisation's ε₁ first rises through zero at 1.11 eV, but with an ε₂ of 13 that is too damped to count as a plasmon. The lowest zero that is sharp, or has little loss, is the plasmon at 15.81 eV.", "Up to 8 eV, the mean ε₂ of the transitions between bands has a local peak of 27 at 1.6 eV. For light polarised along b, the ε₂ of the transitions between bands is already over 1 at 0.3 eV, the lowest energy that is looked at, so no onset is given. A clear window, in which it stays under 1 just above the plasmon, is looked for only where the plasmon lies under 5 eV.", "At 633 nm, by axis, ε is 8.5 + 26i along a, 4.6 + 24i along b and −0.82 + 29i along c. Depending on the polarisation, it reflects 54% along a, 54% along b and 60% along c, a contrast of 6 points.", "The absorption of a small sphere of it in water has no strong, clear peak between 0.5 and 5 eV, but rises to 39 μm² per μm³ by 5 eV. The sphere's plasmon needs ε₁ near −3.5 and a small ε₂.", "From 5.12 eV to 6.78 eV, ε₁ is negative for one polarisation and positive for another, and that is the widest of several such stretches. But to count as hyperbolic it has to be larger in size than ε₂ in both, and no such range is 0.05 eV wide. Within that stretch it comes nearest at 6.25 eV, where ε is −1.1 + 8.6i along a, 0.96 + 7.6i along b and −0.69 + 7.5i along c.", "The remaining notes are on the crystal's structure and ground state.", "The crystal lies 76 meV per atom above another structure of this formula, one built by analogy with a form of Pt₂Si, in space group I4/mmm."]}, "run_times": {"this_property": ["r²SCAN single point with independent-particle optics (12 atoms, 320 k-points, 160-point k-mesh for the optics, 199 bands, k·p interpolation between the k-points): 2.6 min on 4 vCPUs (AMD EPYC)."]}}